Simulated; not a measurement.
{"formula": "Fe11O12", "space_group": "P-1", "property": "electric field gradients and quadrupole couplings", "method": {"name": "r²SCAN+U (U = 2.5 eV on Fe)", "program": "dft", "known_error": "In our tests on 74 crystals, none a known magnet or with a U, 83 quadrupole couplings lay typically 10% from the measured ones, but small ones can be far off, and in four salts with nearly degenerate d orbitals Fe's Mössbauer splittings were mostly 1.6 to 3 times too large."}, "notes": ["The gradients are for atoms at rest. Vzz is the tensor's principal value of largest size. A coupling is the size of eQVzz/h, for the isotope's tabulated quadrupole moment Q (Stone, IAEA, INDC(NDS)-0833, 2021). A site's number counts its element's sites in the structure's order.", "The gradients are those of the magnetic state, whose order, uneven filling of the orbitals or slight distortion can give a site a gradient or an asymmetry that the structure's symmetry forbids. Where it makes a site's atoms differ, the largest is given. An NQR line leaves out the hyperfine field of that order, which would split it.", "The remaining notes are on the crystal's structure and ground state.", "In our tests on oxides, the gap in r²SCAN with a U missed measured ones by 0.5 eV on average, and was about as often too wide as too narrow.", "r²SCAN+U can choose the wrong magnetic order, or give one to a crystal that really has none."], "caution": "The crystal's structure or ground state is in some doubt; see the notes after the results.", "structure": {"cell": {"a": 6.153, "b": 6.776, "c": 6.714, "alpha": 72.2, "beta": 63.88, "gamma": 76.33}, "sites": [["Fe", "1a", 0, 0, 0], ["Fe", "2i", 0.0908, 0.3165, 0.1711], ["Fe", "2i", 0.1719, 0.6724, 0.3316], ["Fe", "2i", 0.2678, 0.9974, 0.4784], ["Fe", "2i", 0.3375, 0.3247, 0.6823], ["Fe", "2i", 0.4074, 0.6807, 0.8423], ["O", "2i", 0.0568, 0.6566, 0.0777], ["O", "2i", 0.0848, 0.9947, 0.2646], ["O", "2i", 0.2276, 0.3453, 0.4137], ["O", "2i", 0.2946, 0.6639, 0.5949], ["O", "2i", 0.3824, 0.9866, 0.7466], ["O", "2i", 0.4549, 0.358, 0.9158]], "relaxed_in": "r²SCAN+U (U = 2.5 eV on Fe)", "starting_structure": "a calculated one from the Materials Project"}, "values": {"sites": {"Fe1": {"Vzz_1e21_V_per_m2": 12.7, "asymmetry": 0.27}, "Fe2": {"Vzz_1e21_V_per_m2": 17.7, "asymmetry": 0.08}, "Fe3": {"Vzz_1e21_V_per_m2": 15.4, "asymmetry": 0.18}, "Fe4": {"Vzz_1e21_V_per_m2": 14.4, "asymmetry": 0.08}, "Fe5": {"Vzz_1e21_V_per_m2": 17.2, "asymmetry": 0.15}, "Fe6": {"Vzz_1e21_V_per_m2": -4.05, "asymmetry": 0.28}, "O1": {"Vzz_1e21_V_per_m2": 0.78, "asymmetry": 0.64, "Vzz_axis": "at 32° to its shortest bond (to Fe)", "isotope": "17O", "quadrupole_coupling_size_MHz": 0.485, "highest_NQR_line_MHz": 0.136}, "O2": {"Vzz_1e21_V_per_m2": -2.78, "asymmetry": 0.14, "Vzz_axis": "towards a neighbouring Fe", "isotope": "17O", "quadrupole_coupling_size_MHz": 1.72, "highest_NQR_line_MHz": 0.515}, "O3": {"Vzz_1e21_V_per_m2": -0.97, "asymmetry": 0.76, "Vzz_axis": "at 56° to its shortest bond (to Fe)", "isotope": "17O", "quadrupole_coupling_size_MHz": 0.599, "highest_NQR_line_MHz": 0.165}, "O4": {"Vzz_1e21_V_per_m2": 1.56, "asymmetry": 0.53, "Vzz_axis": "towards a neighbouring Fe", "isotope": "17O", "quadrupole_coupling_size_MHz": 0.966, "highest_NQR_line_MHz": 0.276}, "O5": {"Vzz_1e21_V_per_m2": -3.24, "asymmetry": 0.36, "Vzz_axis": "towards a neighbouring Fe", "isotope": "17O", "quadrupole_coupling_size_MHz": 2.01, "highest_NQR_line_MHz": 0.588}, "O6": {"Vzz_1e21_V_per_m2": -2.05, "asymmetry": 0.49, "Vzz_axis": "towards a neighbouring Fe", "isotope": "17O", "quadrupole_coupling_size_MHz": 1.27, "highest_NQR_line_MHz": 0.364}}}, "ground_state": {"method": "r²SCAN+U", "program": "dft", "energy_above_hull_meV_per_atom": 40, "magnetic_order": "antiferromagnetic"}, "notes_on_the_results": {"notes": ["By Löwdin's projections, O2's p orbital along the axis of Vzz holds 1.80 electrons, and the two across it 1.74 each on average; O5's p orbital along the axis of Vzz holds 1.80 electrons, and the two across it 1.73 each on average; O6's p orbital along the axis of Vzz holds 1.78 electrons, and the two across it 1.74 each on average. These counts move charge from anions to cations, so they compare only between sites with like neighbours, and to about 0.03 electron. In our tests an imbalance of under 0.2 electron followed the gradient poorly.", "The remaining notes are on the crystal's structure and ground state.", "The lowest calculated mixture of competing phases rests on the fitted energy of Fe, with which that metal's compounds are usually off by 0.1 eV for each of its atoms, and seldom by over 0.3. Alloys and other metal-rich compounds of Fe are left out in r²SCAN+U, and one of them might lower the mixture.", "The electrons with a U may settle in several states, and this is the lowest that a search found in this cell."]}, "run_times": {"this_property": ["r²SCAN+U single point with electric field gradients (46 atoms, 100 k-points, spin-polarised): 6.7 min on 16 vCPUs (Intel Xeon).", "r²SCAN+U single point (46 atoms, 100 k-points, spin-polarised): 5.1 min on 16 vCPUs (AMD EPYC).", "Together these used 3.2 vCPU-hours."]}}